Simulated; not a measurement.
{"formula": "Sn(NH3)2F4", "space_group": "P2_1/c", "property": "Bader charges", "method": {"name": "r²SCAN+rVV10, with Bader's analysis of the density", "program": "our DFT code", "known_error": "In our tests on over 100 crystals, our DFT code's and VASP's mean charges of an element differed by 0.01 e in the median, and by about 0.3 e at most, in perchlorates, where our DFT code's match a calculation with all the electrons."}, "notes": ["A Bader charge is not an oxidation state: in a salt it's usually smaller, and in an alloy it also counts how the atoms share the space.", "Our own script averages the atoms' charges, and gives any maximum of the density on a bond between two like atoms of a non-metal or metalloid to those atoms.", "The values leave out spin–orbit coupling.", "The remaining notes are on the crystal's structure and ground state.", "In a crystal of molecules, the gap in r²SCAN+rVV10 was typically 35 to 45% narrower than by G₀W₀ in our tests."], "structure": {"cell": {"a": 5.057, "b": 6.049, "c": 8.451, "beta": 114.73}, "sites": [["Sn", "2a", 0, 0, 0], ["N", "4e", 0.2699, 0.2111, 0.5653], ["H", "4e", 0.205, 0.1133, 0.4565], ["H", "4e", 0.2479, 0.1266, 0.6636], ["H", "4e", 0.4839, 0.2521, 0.1014], ["F", "4e", 0.0096, 0.5065, 0.7381], ["F", "4e", 0.3424, 0.6968, 0.5791]], "relaxed_in": "r²SCAN+rVV10", "starting_structure": "a calculated one from the Materials Project"}, "values": {"mean_charges_e": {"Sn": 2.68, "N": -1.24, "H": 0.48, "F": -0.78}, "mean_basin_volumes_Å3": {"Sn": 9.9, "N": 14.2, "H": 2.8, "F": 15.6}}, "ground_state": {"method": "r²SCAN+rVV10", "program": "our DFT code", "energy_above_hull_meV_per_atom": 0, "magnetic_order": "none"}, "run_times": {"this_property": ["Our DFT code, r²SCAN+rVV10 single point with Bader charges (26 atoms, 144 k-points): 9 s on 16 vCPUs (AMD EPYC)."]}}